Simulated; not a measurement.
{"formula": "C13H10Cl2O3", "space_group": "P-1", "property": "effective masses", "method": {"name": "r²SCAN+rVV10 without spin–orbit coupling or phonons, as the bare bands' conductivity masses, averaged over each edge's carriers at 300 K", "program": "The DFT code and BoltzTraP2 26.3.1"}, "notes": ["A carrier's mass is the harmonic mean over directions.", "The distance to the next band is the least at one k-point, among the states within 0.1 eV of the edge.", "Coordinates of k are in the reciprocal axes of the conventional cell.", "The remaining notes are on the crystal's structure and ground state.", "In a crystal of molecules, the gap in r²SCAN+rVV10 was typically 35 to 45% narrower than by G₀W₀ in our tests."], "values": {"electron_mass_mₑ": 6.8, "electron_masses_by_direction_mₑ": {"at 14° from [01−1]": 3.5, "at 13° from a": 9.2, "at 11° from [011]": 21}, "electron_density_of_states_mass_mₑ": 8.0, "effective_density_of_conduction_states_at_300_K_per_cm3": 5.6e+20, "conduction_bottom_at": "near k = (0.42, −0.2, 0.2)", "distance_to_the_next_conduction_band_eV": 0.03, "hole_mass_mₑ": 5.3, "hole_masses_by_direction_mₑ": {"at 18° from [11−1]": 3.1, "at 7° from [1−10]": 4.8, "at 5° from [111]": 32}, "hole_density_of_states_mass_mₑ": 6.8, "effective_density_of_valence_states_at_300_K_per_cm3": 4.5e+20, "valence_top_at": "zone-boundary point k = (0.5, 0.5, 0)", "distance_to_the_next_valence_band_eV": 0.01}, "structure": {"cell": {"a": 7.818, "b": 8.374, "c": 9.667, "alpha": 82.06, "beta": 71.33, "gamma": 78.66}, "sites": [["C", "2i", 0.032, 0.225, 0.3858], ["C", "2i", 0.1155, 0.304, 0.0501], ["C", "2i", 0.1133, 0.6615, 0.5075], ["C", "2i", 0.187, 0.312, 0.2921], ["C", "2i", 0.2073, 0.3422, 0.1383], ["C", "2i", 0.1979, 0.3694, 0.9072], ["C", "2i", 0.2517, 0.8436, 0.2822], ["C", "2i", 0.2616, 0.7558, 0.4135], ["C", "2i", 0.3352, 0.4427, 0.9161], ["C", "2i", 0.3791, 0.9422, 0.202], ["C", "2i", 0.4098, 0.7659, 0.4609], ["C", "2i", 0.4605, 0.1366, 0.6163], ["C", "2i", 0.4796, 0.047, 0.744], ["H", "2i", 0.0019, 0.2375, 0.0849], ["H", "2i", 0.0332, 0.8234, 0.6802], ["H", "2i", 0.0483, 0.6199, 0.4373], ["H", "2i", 0.0894, 0.1225, 0.4496], ["H", "2i", 0.1602, 0.3688, 0.8095], ["H", "2i", 0.2416, 0.4429, 0.5222], ["H", "2i", 0.3477, 0.129, 0.5768], ["H", "2i", 0.3654, 0.0105, 0.1018], ["H", "2i", 0.4353, 0.5076, 0.8365], ["H", "2i", 0.4217, 0.6966, 0.5617], ["O", "2i", 0.1823, 0.5267, 0.591], ["O", "2i", 0.2912, 0.3561, 0.3469], ["O", "2i", 0.343, 0.4272, 0.0546], ["Cl", "2i", 0.0694, 0.8395, 0.2169], ["Cl", "2i", 0.3255, 0.9177, 0.8405]], "relaxed_in": "r²SCAN+rVV10", "starting_structure": "a measured one from the Crystallography Open Database"}, "ground_state": {"method": "r²SCAN+rVV10", "program": "dft", "energy_above_hull_meV_per_atom": 273, "magnetic_order": "none"}, "notes_on_the_results": {"notes": ["The remaining notes are on the crystal's structure and ground state.", "Its volume ends 8% smaller than in the measured structure from which it began. The calculation leaves out thermal and zero-point expansion."], "on_the_method": {"known_error": "We have no test on crystals of molecules or on bands as narrow as its electrons' and holes', whose masses depend strongly on the functional, and whose real carriers often hop as small polarons."}}, "run_times": {"this_property": ["r²SCAN+rVV10 single point with band energies, 6 runs (56 atoms, 18 k-points): from 11 s (bands at 50 k-points) to 51 s (bands at 288 k-points) on 16 vCPUs, summing to 2.6 min.", "BoltzTraP2, band interpolation and Boltzmann transport (56 atoms, 7 bands, 400 irreducible k-points): 6 s on 4 vCPUs (AMD EPYC).", "Together these used 43 vCPU-minutes."]}}